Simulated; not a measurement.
{"formula": "Cs2TeI6", "space_group": "Fm-3m", "property": "point defect", "of": {"defect": "Sn on Te's site"}, "method": {"name": "HSE06 supercell at one k-point, with the atoms held where r²SCAN+rVV10 left them after a search in PBEsol, and corrected for its size", "program": "VASP 6.6.1, with our DFT code for the band gap and the permittivities, and pydefect 0.10.1 for the correction", "known_error": "This sort of defect wasn't checked systematically, but donors' levels deeper than 0.1 eV were 0.3 eV from measured ones on average, and anion vacancies' 0.5 eV; it binds localised holes less deeply than our study in r²SCAN, by up to 2 eV in the widest gaps."}, "notes": ["Charges from 0 to −2 were calculated, in a supercell of 54 atoms whose images lie 14.3 Å apart. There, at one mean-value k-point, away from Γ, VASP relaxed nine defect structures with PBEsol, and then, with r²SCAN+rVV10, the best at each charge that the defect held. A relaxation stops, often at its first step in the second functional, once it is predicted to gain under 4 meV more in the first or 8 meV in the second, and that gain is counted. One that runs out of steps may have up to 50 meV left. The size correction (after Kumagai and Oba) uses a static permittivity of 9.0.", "Only the nearest neighbours are listed, so longer bonds may be left out.", "The remaining notes are on the crystal's structure and ground state.", "The gap of a halide in r²SCAN+rVV10 is typically 25 to 35% too narrow, by our tests.", "With spin–orbit coupling a gap in r²SCAN+rVV10 is usually too narrow, so it needn't be nearer the real one than the gap without."], "caution": "Some of these results are doubtful; see the notes after them.", "structure": {"cell": {"a": 11.683}, "sites": [["Cs", "8c", 0.25, 0.25, 0.25], ["Te", "4a", 0, 0, 0], ["I", "24e", 0.252, 0, 0]], "relaxed_in": "r²SCAN+rVV10", "starting_structure": "a calculated one from the Materials Project"}, "values": {"host_band_gap_eV": 1.77, "stable_charges": [0, -1], "further_charges_may_be_stable": true, "transition_levels": [{"charges": "0/-1", "above_valence_band_eV": 1.7, "below_conduction_band_eV": 0.07}]}, "ground_state": {"method": "r²SCAN+rVV10", "program": "our DFT code", "energy_above_hull_meV_per_atom": 0, "magnetic_order": "none"}, "notes_on_the_results": {"notes": ["VASP then ran HSE06 on four of the defect's structures and on the perfect cell, with the atoms held. Those are the states that were stable in r²SCAN or might become so, and the hybrid hasn't tested any other charge. The valence-band top is the perfect cell's highest level, moved by r²SCAN's step from its k-point to the true top, and the gap of 1.8 eV is HSE06's by our DFT code. These values leave out spin–orbit coupling, which narrows the ground state's gap by 0.23 eV.", "As the Fermi level rises through the gap, the defect's charge goes from 0 to −1. (0/−1) lies 1.70 eV above the valence-band top and 0.07 eV below the conduction-band bottom. No positive state was found to be stable in the gap.", "Counting from the valence-band top, the study from r²SCAN+rVV10's energies, in the same gap, has (0/−1) unsettled at 1.57 eV. That study's energy at a charge of −1 isn't plain r²SCAN's, whose self-interaction tends to spread a carrier. The trapped hole's energy is taken from its orbital, as calculated in the same structure without that carrier.", "At a charge of −1, with one unpaired electron and 32% of the atoms' spin on one Sn, it has 6 I at 3.00 Å, where Te had 6 I at 2.94 Å. At a charge of 0, it has 6 I at 2.88 Å, where Te had 6 I at 2.94 Å.", "With self-interaction taken out, the study in r²SCAN traps a hole 1.92 eV from the valence-band top, at a charge of −1. Methods can differ by half an eV or more on such a carrier, even on one structure.", "No run was made at a positive charge, since the search stops where PBEsol shows no level of the defect's own for more holes, so such a state isn't ruled out.", "The level (0/−1) lies so near the conduction-band bottom that the charge −1 may not be stable."]}, "run_times": {"this_property": ["Our DFT code, r²SCAN single point, 2 runs (9 atoms): 7 s (3×3×3 k-mesh) and 9 s (5×5×5 k-mesh) on 4 vCPUs (Intel Xeon).", "Our DFT code, r²SCAN single point with band energies, 3 runs (9 atoms, 3×3×3 k-mesh): from 9 s (bands at 15 k-points) to 11 s (bands at 22 k-points) on 4 vCPUs (Intel Xeon), summing to 30 s.", "Our DFT code, HSE06 single point (9 atoms, 4×4×4 k-mesh): 51 s on 16 vCPUs (Intel Xeon).", "Our DFT code, r²SCAN single point with band energies (9 atoms, 4×4×4 k-mesh, bands at 4 k-points): 11 s on 4 vCPUs (Intel Xeon).", "Our DFT code, r²SCAN DFPT Γ-point phonons, permittivity and Born charges with their ground state (9 atoms, 4×4×4 k-mesh, further k-points of its own for the field's response): 54 s on 16 vCPUs (Intel Xeon).", "pydefect, finite-size charge corrections, 18 runs: 2 to 3 s each on 4 vCPUs (AMD EPYC), summing to 41 s.", "Its runs, timed or not, include those on the perfect crystal, and the semilocal search for the defect's structures."]}}